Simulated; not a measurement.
{"formula": "SrSnO3", "space_group": "I4/mcm", "property": "core-level shift in X-ray photoemission", "of": {"line": "O 1s", "reference": "IrO₂, in space group 136"}, "method": {"name": "r²SCAN without spin–orbit coupling, with a core electron taken out of one atom in a supercell of 80 atoms, and the valence electrons relaxed (ΔSCF). Our own script subtracts the reference crystal's result", "program": "VASP 6.6.1, with our DFT code and pydefect 0.10.1 for a charged supercell's images", "known_error": "In our tests on 16 lines of oxides with a gap, 11 shifts were 0.4 to 1.5 eV above the measured ones, by 1.1 on average, and the others, which were Ti's and those of the narrow-gap Bi₂O₂Se, were up to 0.8 below them."}, "notes": ["The hole leaves the supercell charged. The screening part includes a correction of +0.52 eV for its periodic images, with the electrons' permittivity of 3.9 to 4.0 that our DFT code gives in r²SCAN.", "Counted from the valence band's top, as the known error's measurements of such crystals are too, a shift tells as much of that top as of the atom's charge. Counted from the Fermi level, as most spectra are, the line would lie higher by up to that top's real distance from the conduction band. The top is r²SCAN's, whose error differs between kinds of state, so a small shift between two crystals with unlike tops may be the functional's.", "The sites of O are numbered as the structure lists them, and a value without a site is the mean over its atoms.", "A positive shift is a higher binding energy than the reference's. The initial-state part is from the level's depth in the ground state, and the screening part is positive where the hole is screened less well than in the reference. Satellites, vibrations and surfaces are left out.", "The level's depth is from the crystal's own cell, and the screening part from two runs of the supercell with the same settings, with the hole and without. There the hole's atom is a species of its own, and the others may have softer PAW files.", "The reference was calculated at its measured structure.", "The remaining notes are on the crystal's structure and ground state.", "A real form can lie above another if it is made at high pressure or temperature. DFT can also misrank two forms, as r²SCAN puts rutile above anatase, and hcp Co above bcc.", "The gap in r²SCAN is typically 20 to 30% too narrow, by our tests."], "structure": {"cell": {"a": 5.675, "c": 8.225}, "sites": [["Sr", "4b", 0, 0.5, 0.25], ["Sn", "4c", 0, 0, 0], ["O", "4a", 0, 0, 0.25], ["O", "8h", 0.1979, 0.6979, 0]], "relaxed_in": "r²SCAN", "starting_structure": "a calculated one from the Materials Project"}, "values": {"binding_energy_from_the_valence_band_top_eV": 527.94, "binding_energy_shift_eV": -2.06, "initial_state_part_eV": -3.75, "screening_part_eV": 1.68, "binding_energy_from_the_valence_band_top_by_site_eV": {"O1": 527.96, "O2": 527.92}, "binding_energy_shift_by_site_eV": {"O1": -2.04, "O2": -2.08}, "initial_state_part_by_site_eV": {"O1": -3.71, "O2": -3.76}, "screening_part_by_site_eV": {"O1": 1.67, "O2": 1.69}, "counted_from": "the valence band's top", "reference_counted_from": "the Fermi level"}, "ground_state": {"method": "r²SCAN", "program": "our DFT code", "energy_above_hull_meV_per_atom": 7, "magnetic_order": "none"}, "notes_on_the_results": {"notes": ["The remaining notes are on the crystal's structure and ground state.", "The crystal lies 7 meV per atom above another structure of this formula, a measured one (COD 9014162) in space group Pnma."]}, "run_times": {"this_property": ["Our DFT code, r²SCAN DFPT permittivity and Born charges with their ground state (10 atoms, 5×5×5 k-mesh, 5×5×5 k-mesh for the density and further k-points of its own for the field's response): 6 s on 16 vCPUs (AMD EPYC).", "pydefect, image-charge correction: 1 s on 4 vCPUs (AMD EPYC).", "Its runs, timed or not, include those on its reference."]}}